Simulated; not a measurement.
{"formula": "Na3NpF8", "space_group": "I4/mmm", "property": "electric field gradients and quadrupole couplings", "method": {"name": "r²SCAN+U (U = 1 eV on Np)", "program": "dft", "known_error": "In our tests on 74 crystals, none a known magnet or with a U, 83 quadrupole couplings lay typically 10% from the measured ones, but small ones can be far off, and in four salts with nearly degenerate d orbitals Fe's Mössbauer splittings were mostly 1.6 to 3 times too large."}, "notes": ["The gradients are for atoms at rest. Vzz is the tensor's principal value of largest size. A coupling is the size of eQVzz/h, for the isotope's tabulated quadrupole moment Q (Stone, IAEA, INDC(NDS)-0833, 2021). A site's number counts its element's sites in the structure's order.", "Spin–orbit coupling is left out, which can move the gradients at and beside Np. In our tests it moved some heavy elements' by next to nothing, and Bi's in Bi₂Se₃ by over half.", "The gradients are those of the magnetic state, whose order, uneven filling of the orbitals or slight distortion can give a site a gradient or an asymmetry that the structure's symmetry forbids. Where it makes a site's atoms differ, the largest is given. An NQR line leaves out the hyperfine field of that order, which would split it.", "The remaining notes are on the crystal's structure and ground state.", "The ground state's moments on neptunium are the spins alone, without the orbital moments that spin–orbit coupling brings. The real moments on neptunium, and their order, may be quite different, or they may vanish.", "r²SCAN+U can choose the wrong magnetic order, or give one to a crystal that really has none."], "caution": "The crystal's structure or ground state is in some doubt; see the notes after the results.", "values": {"sites": {"Na1": {"Vzz_1e21_V_per_m2": 0.32, "asymmetry": 0.0, "Vzz_axis": "along c", "isotope": "23Na", "quadrupole_coupling_size_MHz": 0.817, "highest_NQR_line_MHz": 0.409}, "Na2": {"Vzz_1e21_V_per_m2": -0.094, "asymmetry": 0.0, "Vzz_axis": "along c", "isotope": "23Na", "quadrupole_coupling_size_MHz": 0.237, "highest_NQR_line_MHz": 0.119}, "Np": {"Vzz_1e21_V_per_m2": null}, "F": {"Vzz_1e21_V_per_m2": 6.62, "asymmetry": 0.24}}}, "structure": {"cell": {"a": 5.398, "c": 10.734}, "sites": [["Na", "2a", 0, 0, 0], ["Na", "4d", 0, 0.5, 0.25], ["Np", "2b", 0, 0, 0.5], ["F", "16m", 0.234, 0.234, 0.3831]], "relaxed_in": "r²SCAN+U (U = 1 eV on Np)", "starting_structure": "a calculated one, made by putting other elements into a structure from the Materials Project or the Crystallography Open Database and relaxing it with the learned potential PET-OMat"}, "ground_state": {"method": "r²SCAN+U", "program": "dft", "energy_above_hull_meV_per_atom": 0, "magnetic_order": "ferromagnetic", "kind_of_order_is_decided_in_this_method": false}, "notes_on_the_results": {"notes": ["In 10²¹ V/m², Vzz comes out as −19.1 (asymmetry 0.00) at Np. That isn't given as a value, since the f shell may be partly filled, and this calculation can't be relied on for which of its orbitals are filled.", "The remaining notes are on the crystal's structure and ground state.", "The magnetic order is undecided, since the lowest states are too close to rank with confidence.", "The gap depends on the order: in r²SCAN+U and on the same k-points, another state, with opposed spins and no net moment, has a gap that is 0.09 eV wider.", "The electrons with a U may settle in several states, and this is the lowest that a search found in this cell."]}, "run_times": {"this_property": ["r²SCAN+U single point with electric field gradients (12 atoms, 256 k-points, spin-polarised): 29 s on 4 vCPUs (Intel Xeon)."]}}